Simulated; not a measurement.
{"formula": "TiGe2", "space_group": "Cmcm", "property": "optical response and colour of a metal", "method": {"name": "r²SCAN", "program": "dft", "known_error": "In our tests on 21 metals, its reflectance near 633 nm missed the measured one by 4 percentage points in the median, but by 19 to 28 in copper, TiN and AuAl₂, and in an earlier test by 38 in VN."}, "notes": ["The spectrum is that of independent particles, without local fields or spin–orbit coupling. The free electrons' damping isn't calculated, but taken as 0.1 eV. The transitions between bands are smeared by 0.1 eV, and their lifetimes, which would smooth peaks and dips, are left out.", "A reflectance is a flat surface's at normal incidence, and the colour is that of its mirror reflection in daylight. They and ε are means over polarisations. The film is free-standing and has that mean ε, and the sunlight is AM1.5G. The sphere is far smaller than the wavelength, and a value for a range is a mean over photon energy.", "The lowest plasmon is taken as the first energy at which ε₁ rises through zero with an ε₂ under 2, or under 5 if that zero is sharp. The strongest peak of energy loss can lie far higher. Over 8 eV ε₁ often grazes zero, so the plasmon can be many eV wide, and another zero could have counted. Its energy hasn't been tested against measurement."], "structure": {"cell": {"a": 3.657, "b": 14.356, "c": 3.674}, "sites": [["Ti", "4c", 0, 0.1063, 0.25], ["Ge", "4c", 0, 0.4387, 0.25], ["Ge", "4c", 0, 0.7497, 0.25]], "relaxed_in": "r²SCAN", "starting_structure": "a calculated one from the Open Quantum Materials Database"}, "values": {"unscreened_plasma_energy_of_free_electrons_eV": 2.99, "least_unscreened_plasma_energy_over_polarisations_eV": 1.92, "polarisation_of_plasmon_and_onset": "along c", "lowest_plasmon_eV": 18.28, "interband_onset_eV": null, "reflectance_percent": {"450 nm": 55, "550 nm": 53, "633 nm": 55, "650 nm": 55}, "permittivity_at_633_nm": {"ε1": 10, "ε2": 29}, "interband_ε2": {"0.5 eV": 48, "0.75 eV": 36, "1 eV": 28, "1.25 eV": 27, "1.5 eV": 28, "2 eV": 28, "3 eV": 24, "5 eV": 16}, "colour_CIELAB": {"L*": 78, "a*": 2, "b*": -2, "C*": 3}, "sunlight_absorbed_by_an_opaque_piece_percent": 44, "daylight_through_a_10_nm_film_percent": 16, "width_of_hyperbolic_range_eV": 0.0, "absorption_of_a_small_sphere_in_water_um2_per_um3": {"400 to 700 nm": 8.5, "700 to 1350 nm": 3.4}, "mean_interband_ε2_from_800_to_2500_nm": 32}, "ground_state": {"method": "r²SCAN", "program": "dft", "energy_above_hull_meV_per_atom": 39, "magnetic_order": "none"}, "notes_on_the_results": {"notes": ["The free electrons' plasma energy is 2.99 eV (3.4 along a, 1.9 along b and 3.4 along c). The plasmon is given for light polarised along c, where the crystal conducts best. That polarisation's ε₁ first rises through zero at 0.60 eV, but with an ε₂ of 41 that is too damped to count as a plasmon. The lowest zero that is sharp, or has little loss, is the plasmon at 18.28 eV.", "For light polarised along c, the ε₂ of the transitions between bands is already over 1 at 0.3 eV, the lowest energy that is looked at, so no onset is given. A clear window, in which it stays under 1 just above the plasmon, is looked for only where the plasmon lies under 5 eV.", "At 633 nm, depending on the polarisation, it reflects 57% along a, 58% along b and 51% along c, a contrast of 8 points by the unrounded values.", "The absorption of a small sphere of it in water has no strong, clear peak between 0.5 and 5 eV, but rises to 32 μm² per μm³ by 5 eV. The sphere's plasmon needs ε₁ near −3.5 and a small ε₂.", "From 2.69 eV to 3.70 eV, ε₁ is negative for one polarisation and positive for another, and that is the widest of several such stretches. But to count as hyperbolic it has to be larger in size than ε₂ in both, and no such range is 0.05 eV wide. Within that stretch it comes nearest at 3.42 eV, where ε is −2.8 + 24i along a, −0.79 + 18i along b and 3.5 + 29i along c."]}, "run_times": {"this_property": ["r²SCAN single point with independent-particle optics (6 atoms, 576 k-points, 40 empty bands): 9.6 min on 4 vCPUs (AMD EPYC)."]}}